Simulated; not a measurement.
{"formula": "Y8CSe3S3", "space_group": "R-3m", "property": "Bader charges", "method": {"name": "r²SCAN, with Bader's analysis of the density", "program": "our DFT code", "known_error": "In our tests on over 100 crystals, our DFT code's and VASP's mean charges of an element differed by 0.01 e in the median, and by about 0.3 e at most, in perchlorates, where our DFT code's match a calculation with all the electrons."}, "notes": ["Sites are numbered by element in the order of the structure's list, and are given only where an element's atoms differ by 0.05 e or more.", "A Bader charge is not an oxidation state: in a salt it's usually smaller, and in an alloy it also counts how the atoms share the space.", "Our own script averages the atoms' charges, and gives any maximum of the density on a bond between two like atoms of a non-metal or metalloid to those atoms.", "Electrons between the atoms, as in an electride, count as an atom's unless the density has a maximum there."], "values": {"mean_charges_e": {"Y": 1.6, "C": -2.46, "Se": -1.64, "S": -1.82}, "charges_of_unlike_sites_e": {"Y1": 1.75, "Y2": 1.55}, "mean_basin_volumes_Å3": {"Y": 18.3, "C": 21.8, "Se": 32.1, "S": 28.1}}, "structure": {"cell": {"a": 7.841, "c": 19.666}, "sites": [["Y", "6c", 0, 0, 0.2577], ["Y", "18h", 0.1538, 0.8462, 0.0719], ["C", "3a", 0, 0, 0], ["Se", "9d", 0.5, 0, 0.5], ["S", "9e", 0.5, 0, 0]], "relaxed_in": "r²SCAN", "starting_structure": "a calculated one from the Alexandria database"}, "ground_state": {"method": "r²SCAN", "program": "our DFT code", "energy_above_hull_meV_per_atom": 28, "magnetic_order": "none"}, "run_times": {"this_property": ["Our DFT code, r²SCAN single point with Bader charges (15 atoms, 320 k-points): 19 s on 16 vCPUs (AMD EPYC)."]}}